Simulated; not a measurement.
{"formula": "V12Ga3Sn", "space_group": "Pmmm", "property": "altermagnetism and spin splitting", "method": {"name": "r²SCAN", "program": "dft", "known_error": "Its classing of a given order agreed with a second analysis for all 137 antiferromagnets in our tests, so it is as sure as the calculated order and structure."}, "notes": ["In the calculated order, spins are opposed in all of the V2–V2 pairs at 2.33 Å and in all of the V3–V3 pairs at 2.35 Å. An element's sites are numbered as they come in the structure. The real crystal's pattern can be another.", "The values leave out spin–orbit coupling.", "The remaining notes are on the crystal's structure and ground state.", "r²SCAN can give a metal moments that are too large, or that the real one lacks, and can choose the wrong order."], "caution": "The crystal's structure or ground state is in some doubt; see the notes after the results.", "values": {"is_altermagnet": false, "largest_spin_moment_within_a_sphere_μB": 1.12}, "structure": {"cell": {"a": 4.826, "b": 4.859, "c": 9.668}, "sites": [["V", "2i", 0.2536, 0, 0], ["V", "2j", 0.2415, 0, 0.5], ["V", "2r", 0, 0.5, 0.1215], ["V", "2r", 0, 0.5, 0.3645], ["V", "4v", 0.5, 0.2474, 0.2427], ["Ga", "1f", 0.5, 0.5, 0], ["Ga", "2q", 0, 0, 0.2493], ["Sn", "1h", 0.5, 0.5, 0.5]], "relaxed_in": "r²SCAN", "starting_structure": "a calculated one from the Alexandria database"}, "ground_state": {"method": "r²SCAN", "program": "dft", "energy_above_hull_meV_per_atom": 44, "magnetic_order": "antiferromagnetic"}, "notes_on_the_results": {"notes": ["It isn't an altermagnet, since a translation takes one spin's atoms to the other's, which makes the two spins' bands the same at every k-point. None of the orders that were searched is one.", "The remaining notes are on the crystal's structure and ground state.", "In its magnetic order, a distortion strains the crystal by up to 0.8% and shifts atoms by up to 0.05 Å, which is averaged out in the structure that is given."]}}